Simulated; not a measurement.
{"series": "Splitting the dimer of AlBrZ2, in the gas", "what_changes": "the ligand Z", "about": "These values are gathered from the members' own records, and the series may have further members that aren't given here. A pair of members is compared in the methods that have both. The methods disagree on it if two put it in opposite orders, each by more than any stated margin, and it's otherwise too close to tell if one is within that margin. Signs are counted likewise. A percentage is null where the mean size is within the margin. Agreement between methods doesn't show that they're right.", "quantities": [{"quantity": "the reaction's enthalpy at 298 K, in kJ/mol", "methods_and_checks": ["Single points, in Gaussian bases, on PBE0-D3(BJ) structures, with shared vibrational and spin–orbit terms. CCSD(T) is in a triple-zeta basis, with MP2's correction to quadruple zeta. A member may never have been made. The check that follows covers only the members that are marked as within it. On 20 measured enthalpies of splitting dimers (halides of Li, Na, K, Al, Ga, In, Sn and Fe, and Al2Me6), ωB97M-V is off by a mean of 5 kJ/mol (3.1%), and passes the marks that were set beforehand."], "members": [{"member": "AlH2Br (Z = H)", "note": "The dimer is bridged by 1 Br and 1 H.", "ωB97M-V": 120.5, "PBE0-D3(BJ)": 132.3, "r²SCAN-D4": 131.6, "ωB97M(2)": 120.2, "CCSD(T)": 123.3}, {"member": "AlMe2Br (Z = Me)", "note": "It's within the check. The dimer is bridged by 2 Br.", "ωB97M-V": 121.7, "PBE0-D3(BJ)": 126.8, "r²SCAN-D4": 122.0, "ωB97M(2)": 118.3, "CCSD(T)": 121.1}, {"member": "AlCl2Br (Z = Cl)", "note": "It's within the check. The dimer is bridged by 2 Cl.", "ωB97M-V": 126.9, "PBE0-D3(BJ)": 132.0, "r²SCAN-D4": 126.4, "ωB97M(2)": 124.6, "CCSD(T)": 124.7}], "agreement": {"margin": 4.0, "all methods": {"on_each_member's_sign": {"agree": 3, "disagree": 0}, "on_each_pair's_order": {"agree": 0, "disagree": 1, "too_close_to_tell": 2}}, "PBE0-D3(BJ) against ωB97M-V": {"on_each_member's_sign": {"agree": 3, "disagree": 0}, "on_each_pair's_order": {"agree": 1, "disagree": 0, "too_close_to_tell": 2}, "mean_difference": 7.33, "mean_absolute_difference_as_percent_of_the_mean_size": 6.0, "mean_absolute_difference_in_changes_between_members_as_percent_of_their_mean_size": 104.7}, "r²SCAN-D4 against ωB97M-V": {"on_each_member's_sign": {"agree": 3, "disagree": 0}, "on_each_pair's_order": {"agree": 1, "disagree": 1, "too_close_to_tell": 1}, "mean_difference": 3.63, "mean_absolute_difference_as_percent_of_the_mean_size": 3.2, "mean_absolute_difference_in_changes_between_members_as_percent_of_their_mean_size": 181.2}, "ωB97M(2) against ωB97M-V": {"on_each_member's_sign": {"agree": 3, "disagree": 0}, "on_each_pair's_order": {"agree": 2, "disagree": 0, "too_close_to_tell": 1}, "mean_difference": -2.0, "mean_absolute_difference_as_percent_of_the_mean_size": 1.6, "mean_absolute_difference_in_changes_between_members_as_percent_of_their_mean_size": 48.4}, "CCSD(T) against ωB97M-V": {"on_each_member's_sign": {"agree": 3, "disagree": 0}, "on_each_pair's_order": {"agree": 0, "disagree": 0, "too_close_to_tell": 3}, "mean_difference": 0.0, "mean_absolute_difference_as_percent_of_the_mean_size": 1.5, "mean_absolute_difference_in_changes_between_members_as_percent_of_their_mean_size": 78.1}}}]}